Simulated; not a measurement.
{"formula": "C6H4CuNO2", "space_group": "Fdd2", "property": "relaxed structure and formation energy", "method": {"name": "r²SCAN+rVV10", "program": "dft", "known_error": "On molecular and organic crystals with hydrogen in our tests, none with a Hubbard U, it put 14 formation energies 0.1 eV per atom below their measured enthalpies, and made volumes 5% too small, on average. Its competing phases and elements may have used any of our builds. Put on one zero, their energies agreed within 0.13 meV per atom in nine of ten, but about one magnetic run in fifty ended in another state."}, "notes": ["The hull is built from a list of measured and predicted phases of these elements, in the same method. Most of those were relaxed by a learned potential and then loosely by DFT, which in a few left the potential's cell as it was.", "In our tests the cohesive energies of 22 transition metals missed by 0.4 eV per atom on average, and a compound carries its elements' errors in proportion.", "The formation energy leaves out zero-point energy, which matters with so much hydrogen.", "An organic compound can lie far above the hull and still keep, since its bonds change only over high barriers.", "The groups are judged by their atoms' distances, and leave out bonds to metals.", "A label such as H1 counts that element's sites, in the structure's order.", "The formation energy is relative to N₂ molecules, H₂ molecules, fcc Cu, graphite and O₂ molecules.", "Our list of phases has no other structure of this formula, so none was compared.", "r²SCAN binds monovalent Cu in oxides too weakly against divalent Cu and the metal, by about 0.1 eV for each Cu atom in our test against measurement. So it makes Cu₂O unstable against CuO and Cu, though the real one is stable.", "r²SCAN+rVV10 puts Cu's and Ag's filled d levels too high, so such a compound's gap is typically 0.6 to 1.1 eV too narrow, and can close."], "caution": "Some of these results are doubtful; see the notes after them.", "values": {"formation_energy_eV_per_atom": -0.241, "energy_above_hull_meV_per_atom": 247, "cohesive_energy_eV_per_atom": 5.26, "band_gap_eV": 1.11, "gap_is_direct": true, "least_direct_gap_eV": 1.11, "density_g_per_cm3": 2.13, "volume_Å3_per_atom": 10.36, "magnetic_order": "none", "covalent_groups_of_non_metals_per_formula_unit": {"C6H4NO2": 1}, "dimensions_of_bonding": 3, "is_polar": true, "nearest_neighbours_Å": {"H–C": 1.08, "C–O": 1.24, "N–C": 1.35, "C–C": 1.38, "Cu–O": 1.85}, "neighbours": {"N": "2 C at 1.35 Å (119° apart) and 1 Cu at 1.86 Å", "H1, H2, H3 and H4": "1 C at 1.08 to 1.09 Å", "Cu": "2 O at 1.85 and 2.57 Å, 1 N at 1.86 Å and 1 Cu at 2.59 Å [CuO₂N, flat, with angles of 89, 92 and 179°; 1 more O at 2.94 Å]", "C1 and C5": "1 H at 1.08 Å, 1 N at 1.35 Å and 1 C at 1.38 Å (N–C–C 122°)", "C2 and C6": "1 H at 1.08 to 1.09 Å and 2 C at 1.38 to 1.40 Å (C–C–C 119 to 120°)", "C3": "3 C (1 at 1.39, 1 at 1.40 and 1 at 1.50 Å)", "C4": "2 O at 1.24 and 1.28 Å (126° apart) and 1 C at 1.50 Å", "O1": "1 C at 1.24 Å and 1 Cu at 2.57 Å (C–O–Cu 116°)", "O2": "1 C at 1.28 Å and 1 Cu at 1.85 Å (C–O–Cu 118°)"}, "shortest_distances_of_other_pairs_Å": {"Cu–C": 2.69}, "lowest_mixture_of_other_formulas": [{"formula": "C", "share_of_atoms": 0.375}, {"formula": "NH4HCO3", "space_group": "Pccn", "share_of_atoms": 0.357, "formation_energy_eV_per_atom": -0.965, "structure_is_from": "the Materials Project"}, {"formula": "NH4CH2O2N", "space_group": "Ibam", "share_of_atoms": 0.196, "formation_energy_eV_per_atom": -0.731, "structure_is_from": "the Materials Project"}, {"formula": "Cu", "share_of_atoms": 0.071}], "energy_above_that_mixture_meV_per_atom": 247}, "measured": ["Measured at an unlisted temperature: a = 12.832 Å, b = 26.609 Å and c = 7.248 Å (Zhou et al., Dalton Transactions, 2016; COD 7038909). The relaxed volume is 6.2% smaller. In the measured cell, the relaxed fractional coordinates put every atom but H within 0.14 Å of its measured place, and every H within 0.25 Å. A measured place of H is often rough, above all where it was found with X-rays, which hardly see H and put it too near the atom that it is bonded to.", "Measured: volume 11.05 Å³/atom (296 K, diffraction)."], "structure": {"cell": {"a": 12.194, "b": 26.51, "c": 7.177}, "sites": [["N", "16b", 0.0821, 0.0677, 0], ["H", "16b", 0.0466, 0.111, 0.2319], ["H", "16b", 0.045, 0.1925, 0.0601], ["H", "16b", 0.1165, 0.0309, 0.7508], ["H", "16b", 0.1176, 0.1087, 0.5618], ["Cu", "16b", 0.1043, 0.009, 0.1356], ["C", "16b", 0.0622, 0.1124, 0.0836], ["C", "16b", 0.0621, 0.1575, 0.9872], ["C", "16b", 0.0838, 0.1571, 0.7964], ["C", "16b", 0.0863, 0.2052, 0.6872], ["C", "16b", 0.0999, 0.0672, 0.8147], ["C", "16b", 0.1018, 0.1108, 0.7099], ["O", "16b", 0.0508, 0.2448, 0.7581], ["O", "16b", 0.1237, 0.4508, 0.7728]], "relaxed_in": "r²SCAN+rVV10", "before_relaxation": {"source": "a measured one from the Crystallography Open Database", "space_group": "Fdd2", "cell": {"a": 12.832, "b": 26.609, "c": 7.248}, "sites": [["N", "16b", 0.0886, 0.0693, 0], ["H", "16b", 0.0573, 0.1141, 0.2056], ["H", "16b", 0.057, 0.1881, 0.0465], ["H", "16b", 0.1136, 0.0377, 0.7595], ["H", "16b", 0.1205, 0.1101, 0.5887], ["Cu", "16b", 0.1063, 0.0099, 0.1382], ["C", "16b", 0.0704, 0.1135, 0.0795], ["C", "16b", 0.0701, 0.1581, 0.9852], ["C", "16b", 0.0896, 0.1578, 0.7978], ["C", "16b", 0.0955, 0.2059, 0.6864], ["C", "16b", 0.1043, 0.0684, 0.8181], ["C", "16b", 0.107, 0.1118, 0.7147], ["O", "16b", 0.0607, 0.2446, 0.7522], ["O", "16b", 0.1184, 0.4503, 0.7739]]}}, "notes_on_the_results": {"notes": ["DFT reaches this structure both by itself and after a learned potential has taken the relaxation's first steps. No distortion of lower symmetry was looked for, except any that an order of spins or orbitals brings, so the crystal may be unstable against one.", "Its volume ends 6% smaller than in the measured structure from which it began.", "The relaxed crystal is itself among the listed phases, and the Materials Project or the COD lists a sample in its space group.", "No lower state came from starting with parallel or opposed spins.", "The band gap is direct, at Γ."]}, "run_times": {"relaxation_and_ground_state": ["The learned potential PET-MAD, first guess at the structure, which DFT may not use (56 atoms): 25 s on 4 vCPUs (AMD EPYC).", "r²SCAN+rVV10 single point, 5 runs (56 atoms): from 10 s (15 k-points, light settings) to 23 s (64 k-points) on 16 vCPUs (AMD EPYC), summing to 83 s.", "r²SCAN+rVV10 relaxation, 2 runs (56 atoms, 9 steps): 24 s (12 k-points) and 28 s (15 k-points) on 16 vCPUs (AMD EPYC).", "r²SCAN+rVV10 single point with band energies, 2 runs (56 atoms, 15 k-points): 12 s (bands at 4 k-points) and 21 s (bands at 27 k-points) on 16 vCPUs (AMD EPYC).", "Together these used 46 vCPU-minutes."]}}